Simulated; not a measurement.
{"formula": "RbAuH2", "space_group": "I4/mcm", "property": "spin–orbit splittings at the band edges", "method": {"name": "r²SCAN with spin–orbit coupling", "program": "dft", "known_error": "In our tests on 11 semiconductors with no atom heavier than tellurium, r²SCAN's split-off energies were typically 5% under the measured ones (in Carrier and Wei, arXiv:cond-mat/0403409), while its gaps are usually too narrow, and its spin splittings have had only one test against measurement (Sakano et al., arXiv:1205.3005)."}, "notes": ["The bands, and so the gap, were made self-consistent with spin–orbit coupling, with no atom moved.", "The crystal has an inversion, which with time reversal keeps every level twofold, so no band's spins are split.", "Coordinates of k are in the reciprocal axes of the conventional cell.", "The remaining notes are on the crystal's structure and ground state.", "The gap in r²SCAN is typically 20 to 30% too narrow, by our tests."], "caution": "The crystal's structure or ground state is in some doubt; see the notes after the results.", "structure": {"cell": {"a": 6.388, "c": 7.652}, "sites": [["Rb", "4a", 0, 0, 0.25], ["Au", "4d", 0, 0.5, 0], ["H", "8h", 0.1824, 0.6824, 0]], "relaxed_in": "r²SCAN", "starting_structure": "a calculated one, made by putting other elements into a structure from the Materials Project or the Crystallography Open Database and relaxing it with the learned potential PET-OMat"}, "values": {"r²SCAN_gap_without_the_coupling_eV": 1.79, "r²SCAN_gap_with_the_coupling_eV": 1.69, "valence_top_at": "near k = (0.27, 0, 0)", "conduction_bottom_at": "zone-boundary point k = (0, 0, 1)", "valence_spin_splitting_meV": 0, "valence_spin_splitting_coefficient_α_eV_Å": 0, "conduction_spin_splitting_meV": 0, "conduction_spin_splitting_coefficient_α_eV_Å": 0}, "ground_state": {"method": "r²SCAN", "program": "dft", "energy_above_hull_meV_per_atom": 0, "magnetic_order": "none"}, "notes_on_the_results": {"notes": ["Without the coupling, neither edge is a threefold level that lies clear of the other bands, so no split-off energy is given.", "The remaining notes are on the crystal's structure and ground state.", "Learned potentials relaxed some other structures of this formula and put them higher, and DFT didn't calculate them, so one may still be lower."]}, "run_times": {"this_property": ["r²SCAN+SOC single point with band energies (8 atoms, 75 k-points, with a search for the band edges over many further k-points): 6 s on 16 vCPUs (AMD EPYC)."]}}